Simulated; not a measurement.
{"formula": "BaAu2SnS4", "space_group": "C222_1", "property": "point defect", "of": {"defect": "S vacancy", "site": ["S", "8c", 0.2137, 0.4885, 0.3202]}, "method": {"name": "DD-RSH-CAM supercell at one k-point, with the atoms held where r²SCAN+rVV10 left them after a search in PBEsol, and corrected for its size", "program": "VASP 6.6.1, with our DFT code for the band gap and the permittivities, and pydefect 0.10.1 for the correction", "known_error": "Seven anion vacancies' levels were 0.2 eV from measured ones on average."}, "caution": "Some of these results are doubtful; see the notes after them.", "values": {"host_band_gap_eV": 1.82, "stable_charges": [0], "further_charges_may_be_stable": true, "transition_levels": []}, "structure": {"cell": {"a": 6.709, "b": 10.991, "c": 10.955}, "sites": [["Ba", "4b", 0, 0.2201, 0.25], ["Au", "8c", 0.003, 0.0932, 0.5971], ["Sn", "4a", 0.499, 0, 0], ["S", "8c", 0.2152, 0.3222, 0.0055], ["S", "8c", 0.2137, 0.4885, 0.3202]], "relaxed_in": "r²SCAN+rVV10", "starting_structure": "a calculated one from the Open Quantum Materials Database"}, "ground_state": {"method": "r²SCAN+rVV10", "program": "our DFT code", "energy_above_hull_meV_per_atom": 0, "magnetic_order": "none"}, "notes_on_the_results": {"notes": ["Charges from +2 to 0 were calculated, in a supercell of 48 atoms whose images lie 11.0 Å apart. There, at one mean-value k-point, away from Γ, VASP relaxed eight defect structures with PBEsol, and then, with r²SCAN+rVV10, the best at each charge that the defect held. A relaxation stops, often at its first step in the second functional, once it is predicted to gain under 4 meV more in the first or 8 meV in the second, and that gain is counted. One that runs out of steps may have up to 50 meV left. The size correction (after Kumagai and Oba) uses a static permittivity of 9.9 to 13.0 by axis. Of two sites it is on the one that is lowest at a charge of +2, by 0.04 eV in PBEsol. Its other charges were started only there, and on another site its levels may differ.", "VASP then ran DD-RSH-CAM on two of the defect's structures and on the perfect cell, with the atoms held. Those are the states that were stable in r²SCAN or might become so, and the hybrid hasn't tested any other charge. The valence-band top is the perfect cell's highest level, moved by r²SCAN's step from its k-point to the true top, and the gap of 1.8 eV is DD-RSH-CAM's by our DFT code. These values leave out spin–orbit coupling, which narrows the ground state's gap by 0.08 eV. DD-RSH-CAM's share of exact exchange falls from 100% at short range to 15% at long range, which is the inverse of the crystal's electronic permittivity, and is half way between at 0.4 Å. Where a band edge is made of d levels whose shell isn't full, DD-RSH-CAM's gap can be far too wide: by 1 to 3 eV in the monoxides from MnO to NiO (Liu et al., 2020, J. Phys.: Condens. Matter 32, 015502). In our tests it is 0.7 eV too wide in TiO₂, whose shell is empty, and in LiCoO₂, whose cobalt has no moment, it is 6.5 eV where HSE06 gives 4.2.", "The defect seems to be neutral at every Fermi level, with no level found in the gap. No positive state was found to be stable in the gap (though the crossing (+1/0) lies only 0.13 eV inside the valence band). No negative state was found to be stable in the gap.", "Counting from the valence-band top, the study from r²SCAN+rVV10's energies, in HSE06's gap of 1.5 eV, has no level in the gap.", "At a charge of 0, its nearest Au (at first 2.32 Å away) moves about 0.65 Å inwards, and its nearest Sn (at first 2.44 Å away) moves about 0.4 Å inwards.", "No run was made at a negative charge, since the search stops where PBEsol shows no level of the defect's own for more electrons, so such a state isn't ruled out.", "The study in r²SCAN has these doubts, which the hybrid hasn't tested. A separate search, for the crystal's doping limits, found this defect lower, with a formation energy at the valence-band top of 2.69 eV at a charge of −1 and 3.87 eV at −2, though perhaps on another site. So a stable charge or a level may be missing or wrong here.", "The remaining notes are on the crystal's structure and ground state.", "At its size, the gap in r²SCAN+rVV10 is typically 20 to 40% too narrow, by our tests, and can be under half the real one."]}, "run_times": {"this_property": ["Our DFT code, r²SCAN DFPT permittivity and Born charges with their ground state (16 atoms, 75 k-points, further k-points of its own for the field's response): 72 s on 16 vCPUs (AMD EPYC).", "Our DFT code, RPA@r²SCAN dielectric matrix at one q-point with its ground state (16 atoms, 3 k-points, 1,685 empty bands, 150 eV screening cutoff): 1.9 min on 16 vCPUs (AMD EPYC).", "Our DFT code, DD-RSH-CAM single point (16 atoms, 63 k-points): 2.8 min on 32 vCPUs (AMD EPYC).", "Our DFT code, DD-RSH-CAM's screened stand-in single point with band energies (16 atoms, 63 k-points, bands at 2 k-points): 3.4 min on 32 vCPUs (AMD EPYC).", "Our DFT code, r²SCAN single point, 2 runs (16 atoms): 16 s (32 k-points) and 35 s (108 k-points) on 4 vCPUs (AMD EPYC).", "Our DFT code, r²SCAN single point with band energies (16 atoms, 32 k-points, bands at 54 k-points): 18 s on 16 vCPUs (AMD EPYC).", "Our DFT code, r²SCAN single point with band energies, 2 runs (16 atoms): 30 s (63 k-points, bands at 4 k-points) and 47 s (32 k-points, bands at 8 k-points) on 4 vCPUs.", "Our DFT code, HSE06 single point with band energies (16 atoms, 63 k-points, bands at 1 k-point): 1.9 min on 32 vCPUs (AMD EPYC).", "Our DFT code, r²SCAN DFPT Γ-point phonons, permittivity and Born charges with their ground state (16 atoms, 75 k-points, further k-points of its own for the field's response): 2.8 min on 16 vCPUs (AMD EPYC).", "pydefect, finite-size charge corrections, 9 runs: 2 to 3 s each on 4 vCPUs, summing to 26 s.", "Its runs, timed or not, include those on the perfect crystal, and the semilocal search for the defect's structures."]}}